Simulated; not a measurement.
{"formula": "YAl3N4", "space_group": "Cm", "property": "thermal expansion", "method": {"name": "the quasi-harmonic approximation to first order (Grüneisen's relation), by finite displacements in r²SCAN", "program": "The DFT code for the forces and stresses, with our own scripts for the phonons and their sums", "known_error": "In our test of r²SCAN on 31 insulators without moments, mostly simple and all bonded in three dimensions, which left out unsettled results, the mean coefficient near 300 K was typically 9% from the measured one, and nine in ten were within 20%."}, "notes": ["Wavevectors q are in the reciprocal axes of the conventional cell.", "The remaining notes are on the crystal's structure and ground state.", "The gap in r²SCAN is typically 20 to 30% too narrow, by our tests."], "values": {"mean_linear_expansion_at_300_K_1e-6_per_K": null}, "structure": {"cell": {"a": 11.845, "b": 3.27, "c": 5.734, "beta": 118.32}, "sites": [["Y", "2a", 0, 0, 0], ["Al", "2a", 0.236, 0, 0.8851], ["Al", "2a", 0.4981, 0, 0.4855], ["Al", "2a", 0.7509, 0, 0.4139], ["N", "2a", 0.0531, 0, 0.6809], ["N", "2a", 0.3038, 0, 0.2897], ["N", "2a", 0.5733, 0, 0.2668], ["N", "2a", 0.7878, 0, 0.784]], "relaxed_in": "r²SCAN", "starting_structure": "an ordered model of a disordered alloy, made by putting other elements into a structure from the Materials Project or the Crystallography Open Database and relaxing it with the learned potential PET-OMat"}, "ground_state": {"method": "r²SCAN", "program": "dft", "energy_above_hull_meV_per_atom": 276, "magnetic_order": "none"}, "notes_on_the_results": {"notes": ["The expansion isn't settled, since its modes vary too much over the zone: a set of wavevectors and a finer one give mean linear coefficients of 4.3 and 4.0 × 10⁻⁶/K, and differ by up to 1.4 in one direction. The numbers that follow may be far off, and aren't counted as results. The phonons are frozen waves at 10 special wavevectors, in supercells of up to 32 atoms, with the crystal pulled and pushed by up to 0.8%. As a check, a set that samples the zone more coarsely (2 special wavevectors, in supercells of up to 32 atoms) gives a mean coefficient of 4.3 × 10⁻⁶/K and a mean Grüneisen parameter of 0.92. In one direction the two sets' coefficients differ by up to 1.4 × 10⁻⁶/K. Both sets were chosen by the learned potentials PET-OMAD and PET-MAD, which give 4.0 and 3.7 × 10⁻⁶/K for the mean coefficient, on structures that the potentials relaxed and DFT didn't.", "At 300 K the mean linear coefficient is 4.0 × 10⁻⁶/K: 2.7 along a, 4.1 along b and 4.5 along c. The mean coefficient is 2.4 at 200 K, 4.9 at 400 K, 5.4 at 500 K, 6.0 at 700 K, 6.3 at 1000 K and 6.4 at 1300 K, and averages 5.7 from 300 to 1000 K. The modes and the stiffness are kept as at 0 K, so above 300 K a real crystal's coefficient usually rises further than these do. At 100 K these wavevectors give 0.3, which may be far off, since they stand poorly for the lowest modes.", "At 300 K the coefficient is the mean Grüneisen parameter, 0.86, times the heat capacity, 2.29 J/(K cm³), over three times the bulk modulus, 164.2 GPa by Reuss's bound, all at the volume that zero-point motion gives at 0 K. The first two multiply to the thermal pressure coefficient, by which the pressure rises at fixed volume: 1.96 MPa/K. The full quasi-harmonic approximation, which lets the crystal soften as it swells and here, as a simplification, takes each frequency as a straight line in the strain, gives 4.0 × 10⁻⁶/K, and in insulators tends to overshoot.", "The lowest third of the modes, at 217 cm⁻¹ on average and with 49% of their kinetic energy on Al, have a Grüneisen parameter of 0.29, and add 0.6 × 10⁻⁶/K to the mean coefficient. For the middle third (465 cm⁻¹, 48% on Al) those are 1.36 and 2.1, and for the highest (658 cm⁻¹, 83% on N) 1.22 and 1.3. In the coarser set of wavevectors the parameters differ from these by up to 0.17, and the frequencies by up to 6%. Modes with a negative Grüneisen parameter cancel 8% of what the rest adds. In the coarser set that share is 5%.", "In so low a symmetry the expansion's principal directions needn't be the cell's axes. The three principal coefficients are 2.6, 4.1 and 5.2 × 10⁻⁶/K at 300 K. The lowest lies at 5° to a, 90° to b and 57° to c, and the highest at 85° to a, 90° to b and 33° to c. At that rate β changes by −0.08° for each 1000 K.", "Zero-point motion changes the static crystal's volume by +0.76%, and warming to 300 K by a further +0.14%, which makes 12.33 Å³ per atom. That takes the bulk modulus from the static crystal's 168.2 GPa to 163.5. The heat capacity at 300 K is 17.0 J/(K·mol of atoms) at constant volume, and 17.0 at constant pressure.", "The calculated modes' frequencies follow, in cm⁻¹ at the volume of 0 K, with each one's Grüneisen parameter under an even pressure in brackets. At q = (0, 0, 1/4), which stands for 6.2% of the zone: 51 (−2.91), 55 (−2.25), 135 (1.30), 160 (−0.30), 172 (−0.05), 212 (0.74), 259 (0.27), 283 (0.48), 289 (0.48), 388 (1.88), 415 (1.41), 457 (1.10), 497 (1.78), 523 (1.37), 533 (1.46), 560 (1.74), 582 (1.14), 591 (1.31), 595 (1.14), 614 (1.74), 668 (0.90), 717 (1.34), 737 (1.02), 804 (0.96). At q = (1/2, 0, −1/4), which stands for 6.2% of the zone: 65 (−0.58), 67 (−0.31), 129 (0.57), 157 (−0.51), 178 (0.14), 216 (0.74), 253 (0.42), 281 (1.13), 289 (0.29), 388 (2.01), 417 (1.32), 441 (1.09), 496 (1.81), 510 (1.19), 543 (1.38), 559 (1.72), 588 (1.05), 591 (1.37), 607 (1.30), 615 (1.70), 649 (1.01), 705 (1.09), 740 (1.01), 825 (1.07). At q = (1, 0, −1/4), which stands for 6.2% of the zone: 89 (−0.91), 118 (0.37), 168 (−0.09), 170 (0.52), 205 (0.74), 218 (0.18), 237 (1.21), 302 (0.42), 304 (1.60), 368 (1.28), 396 (1.00), 428 (1.23), 490 (1.46), 496 (1.79), 542 (1.43), 561 (1.75), 585 (1.17), 589 (1.32), 615 (1.73), 619 (1.22), 643 (1.10), 714 (0.97), 758 (0.97), 809 (1.10). At q = (1/2, 0, 1/4), which stands for 6.2% of the zone: 78 (−2.00), 116 (0.38), 172 (0.07), 183 (0.72), 188 (0.91), 222 (0.13), 244 (1.03), 294 (1.15), 299 (0.51), 375 (1.30), 384 (1.18), 448 (1.00), 497 (1.76), 497 (1.56), 536 (1.53), 563 (1.79), 584 (1.24), 588 (1.24), 601 (1.11), 614 (1.77), 660 (1.12), 721 (0.98), 764 (1.12), 790 (0.98). At q = (1/4, 1/4, 1/4), which stands for 12.5% of the zone: 111 (−0.55), 130 (−0.17), 186 (0.29), 213 (0.44), 230 (0.68), 289 (0.93), 307 (0.85), 326 (0.67), 354 (1.07), 391 (1.48), 408 (1.31), 452 (1.16), 475 (1.67), 506 (1.58), 533 (1.45), 562 (1.27), 576 (1.36), 592 (1.11), 615 (1.38), 640 (1.46), 657 (1.11), 713 (1.09), 731 (1.17), 762 (1.04). At q = (1/4, 1/4, −1/4), which stands for 12.5% of the zone: 105 (−0.68), 112 (−0.29), 175 (0.05), 200 (0.27), 222 (0.33), 278 (0.59), 293 (1.02), 335 (0.96), 352 (1.15), 405 (1.72), 423 (1.39), 445 (1.28), 485 (1.35), 510 (1.47), 527 (1.53), 560 (1.17), 577 (1.39), 595 (1.13), 618 (1.31), 629 (1.31), 652 (1.24), 707 (1.29), 723 (1.01), 775 (1.08). At q = (3/4, 1/4, −1/4), which stands for 12.5% of the zone: 109 (−0.81), 122 (−0.51), 187 (0.17), 213 (0.60), 239 (0.53), 294 (0.99), 305 (1.17), 323 (0.96), 355 (1.00), 399 (1.29), 410 (1.24), 427 (1.39), 482 (1.46), 511 (1.52), 532 (1.49), 571 (1.21), 585 (1.30), 587 (1.27), 599 (1.31), 635 (1.32), 650 (1.34), 711 (1.15), 724 (0.96), 781 (1.14). At q = (3/4, 1/4, 1/4), which stands for 12.5% of the zone: 133 (−0.33), 154 (0.35), 187 (0.33), 229 (0.95), 242 (0.89), 272 (0.33), 322 (1.06), 334 (1.19), 360 (1.02), 382 (1.24), 394 (1.21), 427 (1.03), 475 (1.70), 508 (1.55), 536 (1.47), 570 (1.31), 583 (1.30), 585 (1.17), 608 (1.36), 637 (1.40), 649 (1.33), 719 (0.96), 739 (1.02), 764 (1.19). At q = (1/2, 1/2, −1/4), which stands for 12.5% of the zone: 127 (−0.45), 156 (0.02), 213 (−0.15), 246 (0.64), 275 (0.46), 298 (0.93), 331 (0.64), 350 (0.77), 411 (1.46), 429 (1.39), 453 (1.68), 462 (1.34), 480 (1.22), 503 (1.38), 538 (1.58), 564 (1.34), 567 (1.13), 591 (1.28), 610 (1.22), 637 (1.32), 642 (1.23), 697 (1.21), 710 (0.95), 727 (1.22). At q = (0, 1/2, 1/4), which stands for 12.5% of the zone: 125 (−0.56), 159 (0.18), 213 (−0.17), 245 (0.49), 269 (0.58), 302 (0.95), 334 (0.68), 350 (0.67), 404 (1.43), 434 (1.49), 451 (1.45), 462 (1.50), 483 (1.29), 502 (1.33), 537 (1.57), 561 (1.29), 570 (1.21), 591 (1.26), 608 (1.23), 636 (1.33), 644 (1.22), 697 (1.19), 712 (0.95), 725 (1.25).", "In DFT the crystal has no imaginary mode at the wavevectors that were calculated for these numbers, near the volume that zero-point motion gives it. It is stable throughout the zone in the learned potentials PET-OMAD, PET-MAD and PET-OMat, on structures that the potentials relaxed and DFT didn't. Left out are defects, melting and other changes of phase, and any anharmonicity beyond the modes' shift with strain.", "A separate calculation of its harmonic spectrum, by frozen waves, found no imaginary mode at its own wavevectors."]}, "run_times": {"this_property": ["The learned potential PET-OMAD, relaxation, and quasi-harmonic phonons in supercells (8-atom unit cell): 73 s on 4 vCPUs (AMD EPYC).", "The learned potential PET-MAD, relaxation, and quasi-harmonic phonons in supercells (8-atom unit cell): 86 s on 4 vCPUs (AMD EPYC).", "The learned potential PET-OMat, relaxation, and quasi-harmonic phonons in supercells (8-atom unit cell): 83 s on 4 vCPUs (AMD EPYC).", "r²SCAN single point, 60 runs (8 atoms, 240 k-points): 8 to 16 s each on 4 vCPUs, summing to 13 min.", "r²SCAN single point, 1664 runs (32 atoms): from 9 s (36 k-points) to 44 s (48 k-points) on 16 vCPUs (AMD EPYC), summing to 6.3 h.", "Together these used 102 vCPU-hours."]}}